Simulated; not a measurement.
{"formula": "Mg3BiN", "space_group": "Pm-3m", "property": "point defect", "of": {"defect": "interstitial H"}, "method": {"name": "r²SCAN supercell at one k-point, searched from several starting structures in PBEsol, corrected for its size, and set against HSE06's band edges", "program": "VASP 6.6.1, with our DFT code for the band edges and the permittivity, and pydefect 0.10.1 for the correction", "known_error": "Hydrogen's levels were 0.07 eV from measured ones on average in eight semiconductors; formation energies were 0.5 eV off for Schottky and Frenkel pairs, nearly all in halides, and a like calculation of neutral oxygen vacancies was 0.8 eV off."}, "notes": ["Charges from +1 to −1 were calculated, in a supercell of 50 atoms whose images lie 9.8 Å apart. There, at one mean-value k-point, away from Γ, VASP relaxed eleven defect structures with PBEsol, and then, with r²SCAN, the best at each charge that the defect held. A relaxation stops, often at its first step in the second functional, once it is predicted to gain under 4 meV more in the first or 8 meV in the second, and that gain is counted. One that runs out of steps may have up to 50 meV left. The size correction (after Kumagai and Oba) uses a static permittivity of 27.", "H₂ is taken as no richer than at 1000 K and 1 bar, and all else is at 0 K.", "Only its likeliest places were calculated, so a lower one may have been missed. Only the nearest neighbours are listed, so longer bonds may be left out.", "The remaining notes are on the crystal's structure and ground state.", "Without spin–orbit coupling, the gap in r²SCAN of a compound of Pb, Bi or Po can be far wider than the real one, as it is in PbTe and Bi₂Te₃.", "With spin–orbit coupling a gap in r²SCAN is usually too narrow, so it needn't be nearer the real one than the gap without."], "structure": {"cell": {"a": 4.396}, "sites": [["Mg", "3c", 0, 0.5, 0.5], ["Bi", "1a", 0, 0, 0], ["N", "1b", 0.5, 0.5, 0.5]], "relaxed_in": "r²SCAN", "starting_structure": "a calculated one from the Open Quantum Materials Database"}, "values": {"host_band_gap_eV": 1.26, "stable_charges": [1, 0], "transition_levels": [{"charges": "+1/0", "above_valence_band_eV": 1.26, "below_conduction_band_eV": 0.0, "kind": "shallow donor"}], "formation_energy_with_fermi_level_at_valence_band_top_eV": {"+1": 0.8, "0": 2.06, "-1": 3.44}, "formation_energy_with_fermi_level_in_mid_gap_eV": 1.43, "growth_for_these_energies": {"favours_the_defect": "most", "chemical_potentials_from_elements_at_0_K_eV": {"H": -0.71}, "in_equilibrium_with": ["H₂ gas at 1000 K and 1 bar"]}}, "ground_state": {"method": "r²SCAN", "program": "our DFT code", "energy_above_hull_meV_per_atom": 0, "magnetic_order": "none"}, "notes_on_the_results": {"notes": ["Aligned by the mean electrostatic potential, HSE06's valence-band top lies 0.27 eV below r²SCAN's, and its conduction-band bottom 0.08 eV below r²SCAN's, whose gap is 1.07 eV with the supercell's settings. These values leave out spin–orbit coupling, which narrows the ground state's gap by 0.41 eV. Unless it is said below, a deep level stays put while those edges move, so its depth changes by that edge's shift.", "The level (+1/0) is shallow: no deeper state of its electron was found by a search that began in PBEsol, and a hydrogen-like model with a calculated band mass of 0.23 free-electron masses binds it by under 0.01 eV. No negative state was found to be stable in the gap (though the crossing (+1/−1) lies only 0.05 eV inside the conduction band).", "At a charge of +1, it has 1 N at 1.03 Å.", "At a charge of −1 it or the atoms near it can rearrange, but the best such structure that was found misses being stable by 0.11 eV where it comes nearest: it has 4 Mg at 2.06 to 2.11 Å and 2 Bi at 2.51 Å."]}, "run_times": {"this_property": ["Our DFT code, r²SCAN single point (5 atoms, 108 k-points): 5 s on 4 vCPUs (AMD EPYC).", "Our DFT code, HSE06 single point with band energies (5 atoms, 256 k-points, bands at 3 k-points): 24 s on 16 vCPUs (Intel Xeon).", "Our DFT code, r²SCAN single point with band energies (5 atoms, 256 k-points, bands at 4 k-points): 8 s on 4 vCPUs (Intel Xeon).", "Our DFT code, r²SCAN DFPT Γ-point phonons, permittivity and Born charges with their ground state (5 atoms, 256 k-points, 2,048-point k-mesh for the density and further k-points of its own for the field's response): 2.0 min on 4 vCPUs (Intel Xeon).", "pydefect, finite-size charge corrections, 11 runs: 2 to 3 s each on 4 vCPUs (Intel Xeon), summing to 25 s.", "Its runs, timed or not, include those on the perfect crystal, and any on an element, but not those behind its hull of competing phases."]}}